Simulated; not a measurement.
{"formula": "V2FeNi6", "space_group": "C2/m", "property": "relaxed structure and formation energy", "method": {"name": "r²SCAN", "program": "dft", "known_error": "On magnetic metals in our tests, it missed measured formation enthalpies by 0.08 eV per atom and volumes by 2% on average. Its competing phases and elements may have used any of our builds. Put on one zero, their energies agreed within 0.13 meV per atom in nine of ten, but about one magnetic run in fifty ended in another state."}, "notes": ["A learned potential took the relaxation's first steps, and DFT finished it. No distortion of lower symmetry was looked for, except any that an order of spins or orbitals brings, so the crystal may be unstable against one.", "The hull is built from a list of measured and predicted phases of these elements, in the same method. Most of those were relaxed by a learned potential and then loosely by DFT, which in a few left the potential's cell as it was.", "In our tests the cohesive energies of 22 transition metals missed by 0.4 eV per atom on average, and a compound carries its elements' errors in proportion.", "The states at the Fermi level are averaged over about 0.1 eV.", "A label such as Ni1 counts that element's sites, in the structure's order.", "The formation energy is relative to bcc V, ferromagnetic bcc Fe and ferromagnetic fcc Ni.", "Our list of phases has no other structure of this formula, so none was compared.", "r²SCAN puts the magnetic metals Cr, Fe and Co too low in energy beside many of their compounds, so one that has been made can seem unstable, most of all where that element is among its competing phases. In our tests, the formation energies of CoSb, Co₂P, Zr₂Co, HfCo₂, FeGe, FeSi and Cr₃Si lay about 0.1 to 0.2 eV per atom above measured ones, but those of Pt's alloys with Cr or Fe (CrPt₃, FePt, FePt₃ and Fe₃Pt) lay about as far below.", "r²SCAN can give a metal moments that are too large, or that the real one lacks, and can choose the wrong order."], "caution": "Some of these results are doubtful; see the notes after them.", "values": {"formation_energy_eV_per_atom": -0.109, "energy_above_hull_meV_per_atom": 94, "cohesive_energy_eV_per_atom": 4.77, "band_gap_eV": 0.0, "states_at_fermi_level_per_eV_per_atom": 0.8, "unenhanced_sommerfeld_coefficient_mJ_per_K2_per_mol_of_atoms": 1.89, "density_g_per_cm3": 8.51, "volume_Å3_per_atom": 11.05, "magnetic_order": "ferrimagnetic", "kind_of_order_is_decided_in_this_method": false, "net_moment_μB_per_formula_unit": 2.05, "dimensions_of_bonding": 3, "is_polar": false, "nearest_neighbours_Å": {"V–Ni": 2.46, "Ni–Ni": 2.47, "V–Fe": 2.47}, "neighbours": {"V": "9 Ni at 2.46 to 2.56 Å, 2 Fe at 2.47 Å and 1 V at 2.66 Å [cuboctahedron]", "Fe": "4 V at 2.47 Å and 8 Ni (4 at 2.49, 2 at 2.51 and 2 at 2.53 Å) [cuboctahedron]", "Ni1": "7 Ni at 2.47 to 2.57 Å, 4 V (2 at 2.50 and 2 at 2.51 Å) and 1 Fe at 2.51 Å [cuboctahedron]", "Ni2": "3 V (2 at 2.46 and 1 at 2.48 Å), 8 Ni at 2.47 to 2.57 Å and 1 Fe at 2.53 Å [cuboctahedron]", "Ni3": "2 V at 2.46 and 2.56 Å, 8 Ni at 2.47 to 2.53 Å and 2 Fe at 2.49 Å [cuboctahedron]"}, "shortest_distances_of_other_pairs_Å": {"Fe–Fe": 3.46}, "lowest_mixture_of_other_formulas": [{"formula": "VNi3", "space_group": "I4/mmm", "share_of_atoms": 0.844, "formation_energy_eV_per_atom": -0.223, "structure_is_from": "the Materials Project"}, {"formula": "VFe7", "space_group": "I4/mmm", "share_of_atoms": 0.089, "formation_energy_eV_per_atom": -0.08, "structure_is_from": "our own calculations"}, {"formula": "FeNi", "space_group": "P4/mmm", "share_of_atoms": 0.067, "formation_energy_eV_per_atom": -0.105, "structure_is_from": "the Materials Project"}], "energy_above_that_mixture_meV_per_atom": 94}, "structure": {"cell": {"a": 10.739, "b": 3.461, "c": 5.653, "beta": 108.75}, "sites": [["V", "4i", 0.4394, 0, 0.6716], ["Fe", "2a", 0, 0, 0], ["Ni", "4i", 0.108, 0, 0.6659], ["Ni", "4i", 0.224, 0, 0.3333], ["Ni", "4i", 0.3324, 0, 0.9967]], "relaxed_in": "r²SCAN", "before_relaxation": {"source": "a calculated one from the Alexandria database", "space_group": "C2/m", "cell": {"a": 10.822, "b": 3.499, "c": 5.653, "beta": 108.75}, "sites": [["V", "4i", 0.4413, 0, 0.6805], ["Fe", "2a", 0, 0, 0], ["Ni", "4i", 0.1079, 0, 0.6649], ["Ni", "4i", 0.2223, 0, 0.3333], ["Ni", "4i", 0.3329, 0, 0.9982]]}}, "notes_on_the_results": {"notes": ["The magnetic order is undecided, since the lowest states are too close to rank with confidence."]}, "run_times": {"relaxation_and_ground_state": ["The learned potential PET-OMat, first guess at the structure, which DFT may not use (9 atoms): 18 s on 4 vCPUs (AMD EPYC).", "r²SCAN single point (9 atoms, 108 k-points, spin-polarised): 51 s on 4 vCPUs (Intel Xeon).", "r²SCAN relaxation, 3 runs (spin-polarised): from 23 s (9 atoms, 432 k-points, 6 steps) to 80 s (36 atoms, 144 k-points, 5 steps) on 16 vCPUs (AMD EPYC), summing to 2.1 min.", "r²SCAN single point (9 atoms, 360 k-points, light settings): 14 s on 4 vCPUs (Intel Xeon).", "r²SCAN single point, 16 runs (spin-polarised): from 6 s (9 atoms, 360 k-points, light settings) to 1.9 min (36 atoms, 256 k-points) on 16 vCPUs, summing to 6.9 min.", "r²SCAN single point with band energies, 2 runs (9 atoms, 1,024 k-points, bands at 293 k-points, spin-polarised): 25 to 26 s each on 16 vCPUs (AMD EPYC).", "Together these used 2.7 vCPU-hours."]}}